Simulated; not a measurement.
{"property": "XPS core-level shifts at a defect", "host": "cuprite Cu₂O", "formula": "Cu2O", "space_group": "Pn-3m", "defect": "Cl on a site of O next to Cl on a site of O", "symbol": "Cl_O–Cl_O(-2)", "charge": -2, "series": ["Core-level shifts of Cl in cuprite Cu₂O", "Core-level shifts of the host's atoms around a guest on a site of O next to Cl on a site of O in cuprite Cu₂O"], "method": "Every value is calculated by DFT, and not measured, in the plane-wave PAW program VASP 6.6.1. The cell has 120 sites, on a lattice from r²SCAN in our DFT code, with one mean-value k-point, a cutoff of 410 eV, a finer grid for the density than usual and the PAW files Cl_GW, Cu and O. The start is the lowest state of this charge in an earlier search of many sites, shapes and spins, in r²SCAN and HSE06. Its relaxation is in the meta-GGA r²SCAN, as a closed shell. That state's bonds, charges and core levels are used to choose at most three atoms, within 5.5 Å of the defect. On that structure, r²SCAN, the screened hybrid HSE06 and the GGA PBEsol give each one's binding energy as the difference of two total energies (ΔSCF), without and with a whole core hole. Its electron leaves the cell, the valence electrons relax, and the atoms and the other core electrons are held. The hole has no spin, and there is no spin–orbit coupling. Such an energy holds a constant of the PAW file, so only its shift is given, from a reference in the same supercell. Our own code aligns each cell with the perfect one by its far atoms' core levels, and takes out the potential of a charged defect's images, as Kumagai and Oba's point charges (Phys. Rev. B 89, 195205) in the crystal's calculated static permittivity. Bader charges are from critic2, with the smooth valence density summed in the whole density's basins, so they can differ from all-electron ones. The warm-ups start from neutral atoms' density, which in a charged cell draws a harmless warning from VASP's mixer (BRMIX).", "definitions": "A positive shift is to a higher binding energy. It's that between two peaks of one sample, with one Fermi level, in the limit of few defects. A defect that moves the Fermi level also moves all the peaks together, which isn't counted. A charged defect's own potential is counted, with no screening by free carriers or by a nearby defect of the other sign. The initial-state part is from the Kohn–Sham core level in the ground state, and the screening part is the rest, which is negative where the electrons screen the hole better than at the reference. The final state is the one that an SCF with a closed shell reached, and there are no satellites, widths or intensities. Few atoms lie beside a dilute defect, so a shift doesn't show that its peak could be seen. A small v is a vacancy.", "lab_check": "This method missed its lab check, whose mark was a mean miss of 25%. On 36 shifts of a host's atom with one or two known bonds changed, r²SCAN's mean miss was 0.63 eV, or 56% of the measured shifts' mean size (59% in HSE06 and 52% in PBEsol). Of the 34 that were measured at 0.3 eV or more, it gave 33 the right sign and 1 almost no shift, but it gave the smaller shift of Si–H in silicon the wrong sign. All are lines of O, C, Si, Ge or As, so no metal's line was checked, and none was measured at a lone defect in a bulk crystal. They are of the same bond at a surface, at an interface or in a film, where its strain, screening and charge differ. Our shift was too large in 13 of the 14 where our defect was charged (mostly O–H), and too small in 15 of the 22 where it was neutral. On 6 shifts between two forms of a guest, mostly in heavily doped or implanted samples, r²SCAN's mean miss was 2.55 eV (89%), with every sign right. Most of that miss is from two shifts in SiO₂ between forms of opposite charge, which it made about 2.5 times too large.", "known_error": "In our tests in r²SCAN, a cell about twice as large moved 35 shifts at 16 charged defects by a mean 0.02 eV (1.5% of their mean size) and at most 0.08, and 12 shifts at 6 neutral ones by a mean 0.04 eV (6%) and at most 0.15, at a deep defect in silicon. A cutoff of 600 eV with harder PAW files for the light elements moved 20 shifts by a mean 0.01 eV (0.7%). Like atoms' core levels in the perfect cells differ by up to 0.04 eV, and mostly by under 0.01, so a shift of under 0.1 eV means little. Searching 61 defects again, with three times the random moves, found a lower state at 7 of their 183 stable charges (4%).", "lines": [{"line": "Cl 2p", "atom": "Cl2", "which": "the defect's own Cl", "neighbours_in_r²SCAN": "6 Cu at 2.35 to 2.88 Å and 1 O at 2.86 Å", "Bader_charge_in_r²SCAN_e": -0.68, "against": "the line of Cl_O(+1) in the same crystal", "shift_eV": {"r²SCAN": -4.38, "HSE06": -4.79, "PBEsol": -4.21}, "agreement_between_methods": "The three methods agree on the sign. They span 0.58 eV, or 13% of their mean size.", "parts_in_r²SCAN_eV": {"initial_state": -4.34, "screening": -0.04}, "alignment_and_images_included_in_r²SCAN_eV": -1.26, "reference_sites_in_r²SCAN": [{"neighbours": "4 Cu at 2.13 Å", "Bader_charge_e": -0.55}]}, {"line": "Cl 2p", "atom": "Cl3", "which": "the defect's own Cl", "neighbours_in_r²SCAN": "4 Cu at 2.17 to 2.54 Å and 1 O at 2.77 Å", "Bader_charge_in_r²SCAN_e": -0.61, "against": "the line of Cl_O(+1) in the same crystal", "shift_eV": {"r²SCAN": -4.1, "HSE06": -4.48, "PBEsol": -3.92}, "agreement_between_methods": "The three methods agree on the sign. They span 0.56 eV, or 13% of their mean size.", "parts_in_r²SCAN_eV": {"initial_state": -4.08, "screening": -0.02}, "alignment_and_images_included_in_r²SCAN_eV": -1.27, "reference_sites_in_r²SCAN": [{"neighbours": "4 Cu at 2.13 Å", "Bader_charge_e": -0.55}]}, {"line": "Cu 2p", "atom": "Cu6", "which": "the Cu whose bonds the defect changes most, or one of several such, which is bonded to the defect's own Cu", "neighbours_in_r²SCAN": "1 O at 2.09 Å and 6 Cu at 2.41 to 2.69 Å", "Bader_charge_in_r²SCAN_e": 0.21, "against": "the line of Cu in the perfect crystal", "shift_eV": {"r²SCAN": -1.12, "HSE06": -1.2, "PBEsol": -1.07}, "agreement_between_methods": "The three methods agree on the sign. They span 0.13 eV, or 12% of their mean size.", "parts_in_r²SCAN_eV": {"initial_state": -1.08, "screening": -0.04}, "alignment_and_images_included_in_r²SCAN_eV": -0.7, "reference_sites_in_r²SCAN": [{"neighbours": "2 O at 1.84 Å", "Bader_charge_e": 0.55}]}], "structure_in_r²SCAN": {"shape": "One Cu lies between the sites, with 1 O at 2.04 Å, 1 Cl at 2.25 Å and 5 Cu at 2.38 to 2.64 Å. One Cl lies between the sites, with 6 Cu at 2.35 to 2.88 Å and 1 O at 2.86 Å. One Cl lies between the sites, with 4 Cu at 2.17 to 2.54 Å and 1 O at 2.77 Å. A 4-fold site of O is empty, 2.60 Å from the Cu, 4.52 Å from the Cl and 4.69 Å from the Cl. A 2-fold site of Cu is empty, 1.04 Å from the Cu, 3.16 Å from the Cl and 1.22 Å from the Cl. A 4-fold site of O is empty, 2.28 Å from the Cu, 1.34 Å from the Cl and 2.09 Å from the Cl. Of the host's other atoms, these have drawn together: Cu–Cu from 3.00 to 2.37 Å, Cu–Cu from 3.00 to 2.48 Å, Cu–Cu from 3.00 to 2.51 Å, Cu–Cu from 3.00 to 2.49 Å and Cu–Cu from 3.00 to 2.46 Å, and 5 more pairs.", "largest_force_eV_per_Å": 0.04, "triplet_above_the_closed_shell_at_this_structure_and_k_point_eV": 0.39, "nearest_and_most_shifted_atoms": {"columns": "atom, x, y and z (Å from the defect's middle), Bader charge (e), and initial-state shift (eV; Cl 2p, Cu 2p and O 1s) from its own site in the perfect crystal, or for one of the defect's own atoms from its reference", "rows": ["Cu1 0.758 0.947 0.234 +0.30 -1.18", "Cl2 -1.690 -1.508 -0.653 -0.68 -4.34", "Cl3 -0.079 -0.393 1.841 -0.61 -4.08", "Cu4 0.677 0.673 -3.228 +0.24 -1.02", "Cu5 2.464 0.718 -1.547 +0.22 -1.00", "Cu6 0.732 2.502 -1.610 +0.21 -1.08", "Cu7 0.633 -0.937 -1.307 +0.37 -1.45", "Cu8 2.463 2.343 -3.356 +0.11 -1.02", "Cu9 -1.029 0.760 -1.330 +0.32 -1.29", "O10 1.618 1.793 1.876 -1.11 -1.36", "Cu11 -1.670 -1.858 1.671 +0.55 -1.23", "Cu12 0.264 -2.168 3.472 +0.56 -1.37", "Cu13 -1.969 0.276 3.395 +0.56 -1.24", "Cu14 -4.090 -1.948 -1.484 +0.58 -1.29", "Cu15 2.653 2.724 0.727 +0.54 -0.48", "Cu16 -1.969 -4.051 -1.466 +0.58 -1.22"]}, "references": {"Cl_O(+1)": "One Cl lies on a 4-fold site of O, with 4 Cu at 2.13 Å."}, "primitive_cell_Å": ["4.2470 0.0000 0.0000", "0.0000 4.2470 0.0000", "0.0000 0.0000 4.2470"], "supercell_matrix": [[-2, 1, 2], [2, -2, 1], [2, 1, 2]], "nearest_image_Å": 12.7}, "run_times": ["r²SCAN relaxation in VASP, with core levels and a triplet's single point, 2 runs (120 atoms): 814 to 2,358 s each on 16 vCPUs (AMD EPYC, Intel Xeon).", "r²SCAN relaxation of the perfect cell in VASP, with core levels (120 atoms): 454 s on 16 vCPUs (AMD EPYC).", "r²SCAN single point in VASP, and its Bader charges in critic2, 3 runs (120 atoms): 377 to 575 s each on 16 vCPUs (AMD EPYC, Intel Xeon).", "r²SCAN single points without a core hole and with each, in VASP, from a semilocal warm-up, 4 runs (120 atoms): 505 to 1,666 s each on 16 vCPUs (AMD EPYC, Intel Xeon).", "HSE06 single point without a core hole, in VASP, from a semilocal warm-up, 3 runs (120 atoms): 1,612 to 2,066 s each on 16 vCPUs (AMD EPYC, Intel Xeon).", "HSE06 single point with a core hole, in VASP, from a semilocal warm-up, 6 runs (120 atoms): 1,105 to 2,310 s each on 16 vCPUs (AMD EPYC, Intel Xeon).", "PBEsol single points without a core hole and with each, in VASP, from a semilocal warm-up, 4 runs (120 atoms): 308 to 553 s each on 16 vCPUs (AMD EPYC).", "PBEsol single point without a core hole, in VASP, from a semilocal warm-up (120 atoms): 175 s on 16 vCPUs (AMD EPYC)."]}